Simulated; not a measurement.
{"formula": "Tl2Ba2PbCu2O8", "space_group": "I4/mmm", "property": "effective masses", "method": {"name": "r²SCAN without spin–orbit coupling or phonons, as the bare bands' conductivity masses, averaged over each edge's carriers at 300 K", "program": "The DFT code and BoltzTraP2 26.3.1", "known_error": "Our tests don't cover masses that fail their checks, or that are from a gap under 0.1 eV."}, "notes": ["Carrier masses, by BoltzTraP2 on the DFT code's bands in r²SCAN without spin–orbit coupling, whose gap is 0.09 eV. They are averaged over the carriers in all of a band edge's valleys at 300 K, with one relaxation time. The figures in these notes are only a guide, and aren't given as values.", "Values are capped at 50 mₑ. A heavier mass is only rough, and the interpolation's noise can make it far too light.", "The remaining notes are on the crystal's structure and ground state.", "r²SCAN binds monovalent Cu in oxides too weakly against divalent Cu and the metal, by about 0.1 eV for each Cu atom in our test against measurement. So it makes Cu₂O unstable against CuO and Cu, though the real one is stable.", "r²SCAN can choose the wrong magnetic order, or give one to a crystal that really has none."], "caution": "Some of these results are doubtful; see the notes after them.", "values": {"electron_mass_mₑ": null, "hole_mass_mₑ": null}, "structure": {"cell": {"a": 3.884, "c": 30.724}, "sites": [["Tl", "4e", 0, 0, 0.2866], ["Ba", "4e", 0, 0, 0.1204], ["Pb", "2a", 0, 0, 0], ["Cu", "4e", 0, 0, 0.4422], ["O", "4e", 0, 0, 0.2204], ["O", "4e", 0, 0, 0.3513], ["O", "8g", 0, 0.5, 0.0593]], "relaxed_in": "r²SCAN", "starting_structure": "a calculated one from the Open Quantum Materials Database"}, "ground_state": {"method": "r²SCAN", "program": "dft", "energy_above_hull_meV_per_atom": 54, "magnetic_order": "antiferromagnetic"}, "notes_on_the_results": {"notes": ["Electrons: 1.23 mₑ in the ab plane and 0.78 along c, with a harmonic mean of 1.03. Their density-of-states mass, with all bands and valleys, is 0.91 mₑ. At the edge's own wavevector, the next band of its spin lies 1.18 eV higher. Among the states within 0.1 eV of the edge, that vertical distance falls to about 1.10 eV.", "Holes: 0.33 mₑ in the ab plane and over 6200 along c, with a harmonic mean of 0.50. Their density-of-states mass, with all bands and valleys, is 2.41 mₑ. Two bands of one spin meet at the edge, to within 5 meV.", "The magnetic cell is twice as large as the crystal's primitive cell. That folds the bands, so the next band can be the same one, brought from another wavevector.", "With a gap under 0.1 eV the masses are unsure, since a slight error in the levels could close it, or change a light mass greatly.", "The remaining notes are on the crystal's structure and ground state.", "The ground state's band edges weren't searched for again with spin–orbit coupling, so its gap with that may be too wide.", "Without a U, the gap in r²SCAN of a compound with moments on an open d shell can be several times too narrow."]}, "run_times": {"this_property": ["r²SCAN single point with band energies, 7 runs (30 atoms, 196 k-points, spin-polarised): from 62 s (bands at 1 k-point) to 6.5 min (bands at 320 k-points) on 16 vCPUs (Intel Xeon), summing to 26 min.", "BoltzTraP2, band interpolation and Boltzmann transport (30 atoms, 8 bands, 673 irreducible k-points): 16 s on 4 vCPUs (AMD EPYC).", "Together these used 7.0 vCPU-hours."]}}